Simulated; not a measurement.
{"material": "amorphous La₀.₆Al₀.₄O₁.₀₉N₀.₂₇ on GaN", "family": "amorphous insulators on GaN and silicon carbide", "design": {"channel": "GaN", "host": "La", "guest": "Al", "share": 0.4, "nitrogen": 0.2}, "what": "one periodic stack of amorphous La₀.₆Al₀.₄O₁.₀₉N₀.₂₇ and GaN(0001), with two interfaces", "formula": "Al18Ga120La28H18N134O57", "method": "Quenched from the melt with the learned potential PET-MAD, and partly relaxed in r²SCAN with the channel's inner planes held. The barriers use this stack's line-up, HSE06 edges for the channel, and dielectric-dependent PBE0 edges for the vibrating glass. The channel is two mirrored halves, whose backs are capped with hydrogen and face each other across a gap.", "check_against_measurements": {"summary": "Barriers for holes were compared with 18 photoemission values from three groups, mostly of simple oxides on GaN. A change of insulator within one group's values was 0.63 eV off, against 1.03 eV for predicting no change, but among the metal oxides alone it was hardly better than predicting no change. Barriers for electrons failed the same check (1.6 eV off, no better than no change), and oxynitrides, the interface's own dipole and the other properties are unchecked.", "properties": {"barrier for holes": {"bar": "missed, with an error in a change of 0.63 eV, where 0.5 was allowed and predicting no change gives 1.03", "least_change_taken_as_resolved": "0.65 eV"}}, "failed": {"barrier for electrons": "an error in a change of 1.63 eV, against a bar of 0.50 and 1.60 for predicting no change"}}, "known_limit": "Against 12 measured cases on GaN and SiC, ten of this method's conduction edges were within about 0.8 eV, as often high as low. MgO's was about 3 eV too low, and that of an oxide of Al and Ti 1.5 eV too high. So a change in the barrier for electrons between insulators was no better than predicting none.", "caveats": ["By our own rule, a cell is partly crystallised if its cations' strongest Bragg peak is over half a perfect crystal's. Glassy ones have 0.15 to 0.4 of it, and some lie between.", "The hybrid's gaps of these glasses can miss those of real films by about 2 eV either way. Silica's is 9.9 eV against a measured 8.9 (Afanas'ev and Stesmans, 2000), and MgO's barriers on GaN are 2.3 eV for holes and 0.1 for electrons, against a measured 1.2 and 2.8 (Supardan and colleagues, 2019)."], "against_photoemission": "This very pair wasn't compared. In the check's La₂O₃ on GaN, the barrier for holes is 0.97 eV below one group's measured value. Nitrogen moves the valence edge, and this design may miss by another amount.", "quench_ps": 13.8, "partly_crystallised": false, "strongest_bragg_peak_of_the_cations": 0.204, "barriers_ev": {"electrons": 2.384, "holes": -1.108}, "r2scan_gap_at_one_k_point_ev": 0.538, "largest_force_left_ev_angstrom": 0.088, "structure_from_learned_potential": {"lattice_angstrom": [[9.567, 5.524, 0.0], [-9.567, 5.524, 0.0], [0.0, 0.0, 47.921]], "sites_fractional": [["Ga", 0.0015, 0.5028, 0.5863], ["Ga", 0.1743, 0.8366, 0.5862], ["Ga", 0.003, 0.9932, 0.5849], ["Ga", 0.1743, 0.3349, 0.5831], ["Ga", 0.3316, 0.6596, 0.5899], ["Ga", 0.3386, 0.1659, 0.5778], ["Ga", 0.504, 0.5003, 0.5844], ["Ga", 0.6646, 0.8253, 0.5748], ["Ga", 0.5144, 0.0012, 0.5862], ["Ga", 0.6712, 0.3333, 0.5898], ["Ga", 0.8376, 0.6658, 0.586], ["Ga", 0.8465, 0.1718, 0.5853], ["N", 0.1719, 0.6683, 0.5733], ["N", 0.3455, 0.0014, 0.5722], ["N", 0.1679, 0.1623, 0.5712], ["N", 0.3386, 0.5015, 0.5717], ["N", 0.4962, 0.8262, 0.572], ["N", 0.5051, 0.3338, 0.572], ["N", 0.6683, 0.6613, 0.5696], ["N", 0.8352, 0.9974, 0.5723], ["N", 0.6775, 0.1703, 0.5733], ["N", 0.8343, 0.4975, 0.5722], ["N", 0.0062, 0.8325, 0.5716], ["N", 0.0079, 0.3369, 0.5719], ["Ga", 0.1671, 0.6662, 0.5323], ["Ga", 0.3342, 0.9979, 0.5306], ["Ga", 0.1657, 0.1663, 0.53], ["Ga", 0.3345, 0.5017, 0.5312], ["Ga", 0.4956, 0.8318, 0.5306], ["Ga", 0.5033, 0.3353, 0.5307], ["Ga", 0.6672, 0.6633, 0.5293], ["Ga", 0.8358, 0.0025, 0.5301], ["Ga", 0.6681, 0.1685, 0.5321], ["Ga", 0.8334, 0.4991, 0.532], ["Ga", 0.0005, 0.8322, 0.5313], ["Ga", 0.0008, 0.335, 0.5311], ["N", 0.0, 0.5, 0.5179], ["N", 0.1667, 0.8333, 0.5179], ["N", 0.0, 0.0, 0.5179], ["N", 0.1667, 0.3333, 0.5179], ["N", 0.3333, 0.6667, 0.5179], ["N", 0.3333, 0.1667, 0.5179], ["N", 0.5, 0.5, 0.5179], ["N", 0.6667, 0.8333, 0.5179], ["N", 0.5, 0.0, 0.5179], ["N", 0.6667, 0.3333, 0.5179], ["N", 0.8333, 0.6667, 0.5179], ["N", 0.8333, 0.1667, 0.5179], ["Ga", 0.0, 0.5, 0.4771], ["Ga", 0.1667, 0.8333, 0.4771], ["Ga", 0.0, 0.0, 0.4771], ["Ga", 0.1667, 0.3333, 0.4771], ["Ga", 0.3333, 0.6667, 0.4771], ["Ga", 0.3333, 0.1667, 0.4771], ["Ga", 0.5, 0.5, 0.4771], ["Ga", 0.6667, 0.8333, 0.4771], ["Ga", 0.5, 0.0, 0.4771], ["Ga", 0.6667, 0.3333, 0.4771], ["Ga", 0.8333, 0.6667, 0.4771], ["Ga", 0.8333, 0.1667, 0.4771], ["N", 0.1667, 0.6667, 0.4637], ["N", 0.3333, 1.0, 0.4637], ["N", 0.1667, 0.1667, 0.4637], ["N", 0.3333, 0.5, 0.4637], ["N", 0.5, 0.8333, 0.4637], ["N", 0.5, 0.3333, 0.4637], ["N", 0.6667, 0.6667, 0.4637], ["N", 0.8333, 1.0, 0.4637], ["N", 0.6667, 0.1667, 0.4637], ["N", 0.8333, 0.5, 0.4637], ["N", 0.0, 0.8333, 0.4637], ["N", 1.0, 0.3333, 0.4637], ["Ga", 0.1667, 0.6667, 0.4229], ["Ga", 0.3333, 1.0, 0.4229], ["Ga", 0.1667, 0.1667, 0.4229], ["Ga", 0.3333, 0.5, 0.4229], ["Ga", 0.5, 0.8333, 0.4229], ["Ga", 0.5, 0.3333, 0.4229], ["Ga", 0.6667, 0.6667, 0.4229], ["Ga", 0.8333, 1.0, 0.4229], ["Ga", 0.6667, 0.1667, 0.4229], ["Ga", 0.8333, 0.5, 0.4229], ["Ga", 0.0, 0.8333, 0.4229], ["Ga", 1.0, 0.3333, 0.4229], ["N", 0.0, 0.5, 0.4096], ["N", 0.1667, 0.8333, 0.4096], ["N", 0.0, 0.0, 0.4096], ["N", 0.1667, 0.3333, 0.4096], ["N", 0.3333, 0.6667, 0.4096], ["N", 0.3333, 0.1667, 0.4096], ["N", 0.5, 0.5, 0.4096], ["N", 0.6667, 0.8333, 0.4096], ["N", 0.5, 0.0, 0.4096], ["N", 0.6667, 0.3333, 0.4096], ["N", 0.8333, 0.6667, 0.4096], ["N", 0.8333, 0.1667, 0.4096], ["Ga", 0.0, 0.5, 0.3687], ["Ga", 0.1667, 0.8333, 0.3687], ["Ga", 0.0, 0.0, 0.3687], ["Ga", 0.1667, 0.3333, 0.3687], ["Ga", 0.3333, 0.6667, 0.3687], ["Ga", 0.3333, 0.1667, 0.3687], ["Ga", 0.5, 0.5, 0.3687], ["Ga", 0.6667, 0.8333, 0.3687], ["Ga", 0.5, 0.0, 0.3687], ["Ga", 0.6667, 0.3333, 0.3687], ["Ga", 0.8333, 0.6667, 0.3687], ["Ga", 0.8333, 0.1667, 0.3687], ["N", 0.1667, 0.6667, 0.3554], ["N", 0.3333, 1.0, 0.3554], ["N", 0.1667, 0.1667, 0.3554], ["N", 0.3333, 0.5, 0.3554], ["N", 0.5, 0.8333, 0.3554], ["N", 0.5, 0.3333, 0.3554], ["N", 0.6667, 0.6667, 0.3554], ["N", 0.8333, 1.0, 0.3554], ["N", 0.6667, 0.1667, 0.3554], ["N", 0.8333, 0.5, 0.3554], ["N", 0.0, 0.8333, 0.3554], ["N", 1.0, 0.3333, 0.3554], ["H", 0.3333, 1.0, 0.3341], ["H", 0.1667, 0.1667, 0.3341], ["H", 0.3333, 0.5, 0.3341], ["H", 0.5, 0.8333, 0.3341], ["H", 0.6667, 0.6667, 0.3341], ["H", 0.6667, 0.1667, 0.3341], ["H", 0.8333, 0.5, 0.3341], ["H", 0.0, 0.8333, 0.3341], ["H", 1.0, 0.3333, 0.3341], ["Ga", 0.9928, 0.5024, 0.9993], ["Ga", 0.1657, 0.8352, 0.0062], ["Ga", 0.9938, 0.0012, 0.9936], ["Ga", 0.1644, 0.3314, 0.0075], ["Ga", 0.3394, 0.6685, 0.997], ["Ga", 0.3338, 0.1704, 0.001], ["Ga", 0.5023, 0.4996, 0.0045], ["Ga", 0.6668, 0.8361, 0.0027], ["Ga", 0.5001, 0.0001, 0.9973], ["Ga", 0.6626, 0.3322, 0.9999], ["Ga", 0.8324, 0.6697, 0.0014], ["Ga", 0.8268, 0.1664, 0.0005], ["N", 0.1691, 0.6665, 0.0109], ["N", 0.3333, 0.002, 0.0129], ["N", 0.1604, 0.1618, 0.0127], ["N", 0.3313, 0.5009, 0.0138], ["N", 0.4964, 0.8327, 0.0131], ["N", 0.4984, 0.3322, 0.0156], ["N", 0.6675, 0.67, 0.0152], ["N", 0.835, 0.0026, 0.0134], ["N", 0.6617, 0.1662, 0.0139], ["N", 0.8308, 0.5008, 0.0144], ["N", 0.0009, 0.8404, 0.0127], ["N", 0.998, 0.3365, 0.0124], ["Ga", 0.1673, 0.6651, 0.0542], ["Ga", 0.3358, 0.0018, 0.0546], ["Ga", 0.1652, 0.1631, 0.0544], ["Ga", 0.3345, 0.502, 0.0553], ["Ga", 0.4995, 0.8339, 0.0539], ["Ga", 0.5008, 0.3328, 0.0553], ["Ga", 0.6677, 0.6678, 0.0554], ["Ga", 0.8346, 0.0006, 0.0539], ["Ga", 0.6655, 0.1664, 0.0541], ["Ga", 0.8322, 0.4995, 0.0545], ["Ga", 0.9986, 0.835, 0.0543], ["Ga", 0.9974, 0.3332, 0.0548], ["N", 0.0, 0.5, 0.0676], ["N", 0.1667, 0.8333, 0.0676], ["N", 0.0, 0.0, 0.0676], ["N", 0.1667, 0.3333, 0.0676], ["N", 0.3333, 0.6667, 0.0676], ["N", 0.3333, 0.1667, 0.0676], ["N", 0.5, 0.5, 0.0676], ["N", 0.6667, 0.8333, 0.0676], ["N", 0.5, 0.0, 0.0676], ["N", 0.6667, 0.3333, 0.0676], ["N", 0.8333, 0.6667, 0.0676], ["N", 0.8333, 0.1667, 0.0676], ["Ga", 0.0, 0.5, 0.1084], ["Ga", 0.1667, 0.8333, 0.1084], ["Ga", 0.0, 0.0, 0.1084], ["Ga", 0.1667, 0.3333, 0.1084], ["Ga", 0.3333, 0.6667, 0.1084], ["Ga", 0.3333, 0.1667, 0.1084], ["Ga", 0.5, 0.5, 0.1084], ["Ga", 0.6667, 0.8333, 0.1084], ["Ga", 0.5, 0.0, 0.1084], ["Ga", 0.6667, 0.3333, 0.1084], ["Ga", 0.8333, 0.6667, 0.1084], ["Ga", 0.8333, 0.1667, 0.1084], ["N", 0.1667, 0.6667, 0.1218], ["N", 0.3333, 1.0, 0.1218], ["N", 0.1667, 0.1667, 0.1218], ["N", 0.3333, 0.5, 0.1218], ["N", 0.5, 0.8333, 0.1218], ["N", 0.5, 0.3333, 0.1218], ["N", 0.6667, 0.6667, 0.1218], ["N", 0.8333, 1.0, 0.1218], ["N", 0.6667, 0.1667, 0.1218], ["N", 0.8333, 0.5, 0.1218], ["N", 0.0, 0.8333, 0.1218], ["N", 1.0, 0.3333, 0.1218], ["Ga", 0.1667, 0.6667, 0.1626], ["Ga", 0.3333, 1.0, 0.1626], ["Ga", 0.1667, 0.1667, 0.1626], ["Ga", 0.3333, 0.5, 0.1626], ["Ga", 0.5, 0.8333, 0.1626], ["Ga", 0.5, 0.3333, 0.1626], ["Ga", 0.6667, 0.6667, 0.1626], ["Ga", 0.8333, 1.0, 0.1626], ["Ga", 0.6667, 0.1667, 0.1626], ["Ga", 0.8333, 0.5, 0.1626], ["Ga", 0.0, 0.8333, 0.1626], ["Ga", 1.0, 0.3333, 0.1626], ["N", 0.0, 0.5, 0.1759], ["N", 0.1667, 0.8333, 0.1759], ["N", 0.0, 0.0, 0.1759], ["N", 0.1667, 0.3333, 0.1759], ["N", 0.3333, 0.6667, 0.1759], ["N", 0.3333, 0.1667, 0.1759], ["N", 0.5, 0.5, 0.1759], ["N", 0.6667, 0.8333, 0.1759], ["N", 0.5, 0.0, 0.1759], ["N", 0.6667, 0.3333, 0.1759], ["N", 0.8333, 0.6667, 0.1759], ["N", 0.8333, 0.1667, 0.1759], ["Ga", 0.0, 0.5, 0.2168], ["Ga", 0.1667, 0.8333, 0.2168], ["Ga", 0.0, 0.0, 0.2168], ["Ga", 0.1667, 0.3333, 0.2168], ["Ga", 0.3333, 0.6667, 0.2168], ["Ga", 0.3333, 0.1667, 0.2168], ["Ga", 0.5, 0.5, 0.2168], ["Ga", 0.6667, 0.8333, 0.2168], ["Ga", 0.5, 0.0, 0.2168], ["Ga", 0.6667, 0.3333, 0.2168], ["Ga", 0.8333, 0.6667, 0.2168], ["Ga", 0.8333, 0.1667, 0.2168], ["N", 0.1667, 0.6667, 0.2301], ["N", 0.3333, 1.0, 0.2301], ["N", 0.1667, 0.1667, 0.2301], ["N", 0.3333, 0.5, 0.2301], ["N", 0.5, 0.8333, 0.2301], ["N", 0.5, 0.3333, 0.2301], ["N", 0.6667, 0.6667, 0.2301], ["N", 0.8333, 1.0, 0.2301], ["N", 0.6667, 0.1667, 0.2301], ["N", 0.8333, 0.5, 0.2301], ["N", 0.0, 0.8333, 0.2301], ["N", 1.0, 0.3333, 0.2301], ["H", 0.3333, 1.0, 0.2514], ["H", 0.1667, 0.1667, 0.2514], ["H", 0.3333, 0.5, 0.2514], ["H", 0.5, 0.8333, 0.2514], ["H", 0.6667, 0.6667, 0.2514], ["H", 0.6667, 0.1667, 0.2514], ["H", 0.8333, 0.5, 0.2514], ["H", 0.0, 0.8333, 0.2514], ["H", 1.0, 0.3333, 0.2514], ["O", 0.6456, 0.441, 0.7911], ["La", 0.3722, 0.8928, 0.655], ["La", 0.1276, 0.5011, 0.9286], ["La", 0.1304, 0.6187, 0.8464], ["La", 0.8195, 0.3003, 0.6546], ["O", 0.1956, 0.8729, 0.6235], ["O", 0.3029, 0.744, 0.805], ["O", 0.9655, 0.4841, 0.7344], ["La", 0.4217, 0.2482, 0.7882], ["O", 0.68, 0.5282, 0.6731], ["O", 0.9895, 0.2558, 0.7116], ["Al", 0.3905, 0.4038, 0.7371], ["O", 0.6079, 0.5604, 0.8648], ["O", 0.2371, 0.7006, 0.8961], ["La", 0.5055, 0.2963, 0.6931], ["Al", 0.2482, 0.8704, 0.8938], ["Al", 0.6055, 0.5187, 0.9015], ["N", 0.7507, 0.1779, 0.7507], ["O", 0.3503, 0.577, 0.8326], ["La", 0.2116, 0.1507, 0.9235], ["O", 0.9924, 0.6075, 0.8068], ["O", 0.515, 0.5096, 0.966], ["O", 0.4311, 0.9915, 0.8984], ["O", 0.8446, 0.6702, 0.9637], ["N", 0.54, 0.8777, 0.8535], ["Al", 0.6713, 0.5126, 0.6367], ["O", 0.7282, 0.0518, 0.6767], ["O", 0.1405, 0.9018, 0.915], ["O", 0.0823, 0.364, 0.854], ["O", 0.7569, 0.3363, 0.6992], ["N", 0.6058, 0.8019, 0.8006], ["La", 0.094, 0.9945, 0.8413], ["O", 0.0066, 0.8405, 0.7044], ["Al", 0.3105, 0.8764, 0.7827], ["O", 0.3504, 0.2097, 0.9639], ["N", 0.3157, 0.6242, 0.629], ["O", 0.3443, 0.4145, 0.6731], ["O", 0.1567, 0.8964, 0.7854], ["La", 0.5038, 0.0862, 0.8506], ["La", 0.2053, 0.6308, 0.7134], ["Al", 0.4991, 0.357, 0.9491], ["O", 0.4093, 0.4587, 0.7725], ["La", 0.5551, 0.9636, 0.7233], ["Al", 0.8224, 0.4266, 0.8918], ["Al", 0.3409, 0.4716, 0.6388], ["N", 0.8104, 0.6793, 0.6232], ["N", 0.3157, 0.8332, 0.745], ["O", 0.5847, 0.6629, 0.9162], ["La", 0.7126, 0.063, 0.7948], ["O", 0.3648, 0.6461, 0.9584], ["N", 0.7792, 0.5389, 0.913], ["La", 0.9463, 0.1779, 0.8856], ["La", 0.6566, 0.6679, 0.7688], ["O", 0.0032, 0.0068, 0.6236], ["O", 0.2192, 0.885, 0.8576], ["Al", 0.1444, 0.5713, 0.6465], ["N", 0.6624, 0.3433, 0.6286], ["N", 0.968, 0.9988, 0.9542], ["O", 0.7362, 0.0029, 0.9149], ["O", 0.5041, 0.5022, 0.6236], ["Al", 0.865, 0.2999, 0.7233], ["La", 0.2469, 0.5023, 0.7879], ["Al", 0.8125, 0.5089, 0.9496], ["La", 0.7312, 0.8088, 0.8445], ["N", 0.6728, 0.8292, 0.7294], ["O", 0.8939, 0.7963, 0.8152], ["O", 0.673, 0.2773, 0.8776], ["O", 0.9966, 0.4967, 0.6247], ["O", 0.8979, 0.1729, 0.6241], ["N", 0.5783, 0.5067, 0.7252], ["La", 0.5632, 0.6586, 0.6927], ["La", 0.219, 0.9748, 0.7279], ["O", 0.109, 0.4412, 0.6713], ["O", 0.7904, 0.8355, 0.6721], ["O", 0.0855, 0.1664, 0.6728], ["O", 0.2672, 0.4503, 0.7227], ["O", 0.9117, 0.9116, 0.8761], ["La", 0.3387, 0.3805, 0.8591], ["La", 0.8343, 0.594, 0.7148], ["O", 0.6635, 0.8282, 0.9632], ["O", 0.4229, 0.7718, 0.6902], ["O", 0.8811, 0.679, 0.7607], ["O", 0.9048, 0.0872, 0.8309], ["Al", 0.8016, 0.999, 0.9491], ["N", 0.3442, 0.2193, 0.7342], ["La", 0.6294, 0.1584, 0.9306], ["O", 0.4507, 0.268, 0.8366], ["Al", 0.5312, 0.6605, 0.951], ["O", 0.1284, 0.3082, 0.918], ["O", 0.9161, 0.5313, 0.8635], ["O", 0.1993, 0.3194, 0.6214], ["Al", 0.9859, 0.7495, 0.791], ["O", 0.5542, 0.9839, 0.6227], ["Al", 0.1584, 0.3357, 0.6915], ["La", 0.7292, 0.9318, 0.6393], ["La", 0.9943, 0.8117, 0.6523], ["O", 0.9062, 0.3507, 0.9094], ["O", 0.4014, 0.0428, 0.6927], ["Al", 0.0569, 0.1745, 0.6375], ["O", 0.2032, 0.2642, 0.8148], ["N", 0.4518, 0.3534, 0.9122], ["O", 0.4888, 0.9929, 0.9599], ["O", 0.9708, 0.5083, 0.961], ["Al", 0.0416, 0.2572, 0.8235], ["La", 0.5014, 0.8219, 0.8996], ["La", 0.9047, 0.8027, 0.9204], ["O", 0.8023, 0.1459, 0.963], ["Al", 0.4555, 0.7612, 0.8231], ["O", 0.1395, 0.6974, 0.6698], ["La", 0.7066, 0.4461, 0.8377], ["La", 0.8451, 0.4103, 0.7795], ["N", 0.6557, 0.3491, 0.9611], ["La", 0.8851, 0.0023, 0.708], ["O", 0.0153, 0.3467, 0.7958], ["O", 0.1659, 0.1631, 0.8743], ["O", 0.713, 0.2451, 0.818], ["O", 0.4509, 0.0359, 0.796]]}, "structure_after_r2scan": {"lattice_angstrom": [[9.567, 5.524, 0.0], [-9.567, 5.524, 0.0], [0.0, 0.0, 47.921]], "sites_fractional": [["Ga", 0.9989, 0.5023, 0.586], ["Ga", 0.1713, 0.8372, 0.5868], ["Ga", 0.0006, 0.9931, 0.5852], ["Ga", 0.1716, 0.334, 0.5832], ["Ga", 0.3281, 0.6588, 0.5901], ["Ga", 0.3365, 0.1657, 0.5792], ["Ga", 0.501, 0.4998, 0.5849], ["Ga", 0.6644, 0.826, 0.5759], ["Ga", 0.5101, 0.0008, 0.5865], ["Ga", 0.6688, 0.3339, 0.59], ["Ga", 0.8348, 0.6648, 0.5868], ["Ga", 0.8436, 0.1721, 0.5856], ["N", 0.1697, 0.6692, 0.5732], ["N", 0.3427, 0.0014, 0.5721], ["N", 0.1663, 0.162, 0.5712], ["N", 0.3361, 0.5008, 0.5716], ["N", 0.4953, 0.8262, 0.5722], ["N", 0.5022, 0.3337, 0.572], ["N", 0.6658, 0.661, 0.5699], ["N", 0.8341, 0.9985, 0.572], ["N", 0.6747, 0.1696, 0.5732], ["N", 0.8323, 0.4975, 0.572], ["N", 0.0032, 0.8319, 0.5718], ["N", 0.0058, 0.3364, 0.5717], ["Ga", 0.1669, 0.6667, 0.5326], ["Ga", 0.334, 0.9983, 0.5311], ["Ga", 0.1658, 0.1662, 0.5304], ["Ga", 0.3343, 0.5016, 0.5315], ["Ga", 0.4957, 0.8317, 0.5311], ["Ga", 0.5026, 0.335, 0.5312], ["Ga", 0.667, 0.6634, 0.5299], ["Ga", 0.8355, 0.0024, 0.5305], ["Ga", 0.668, 0.1685, 0.5325], ["Ga", 0.833, 0.4993, 0.5322], ["Ga", 0.0002, 0.8321, 0.5317], ["Ga", 0.0005, 0.3349, 0.5313], ["N", 0.0, 0.5, 0.5179], ["N", 0.1667, 0.8333, 0.5179], ["N", 0.0, 0.0, 0.5179], ["N", 0.1667, 0.3333, 0.5179], ["N", 0.3333, 0.6667, 0.5179], ["N", 0.3333, 0.1667, 0.5179], ["N", 0.5, 0.5, 0.5179], ["N", 0.6667, 0.8333, 0.5179], ["N", 0.5, 0.0, 0.5179], ["N", 0.6667, 0.3333, 0.5179], ["N", 0.8333, 0.6667, 0.5179], ["N", 0.8333, 0.1667, 0.5179], ["Ga", 0.0, 0.5, 0.4771], ["Ga", 0.1667, 0.8333, 0.4771], ["Ga", 0.0, 0.0, 0.4771], ["Ga", 0.1667, 0.3333, 0.4771], ["Ga", 0.3333, 0.6667, 0.4771], ["Ga", 0.3333, 0.1667, 0.4771], ["Ga", 0.5, 0.5, 0.4771], ["Ga", 0.6667, 0.8333, 0.4771], ["Ga", 0.5, 0.0, 0.4771], ["Ga", 0.6667, 0.3333, 0.4771], ["Ga", 0.8333, 0.6667, 0.4771], ["Ga", 0.8333, 0.1667, 0.4771], ["N", 0.1667, 0.6667, 0.4637], ["N", 0.3333, 1.0, 0.4637], ["N", 0.1667, 0.1667, 0.4637], ["N", 0.3333, 0.5, 0.4637], ["N", 0.5, 0.8333, 0.4637], ["N", 0.5, 0.3333, 0.4637], ["N", 0.6667, 0.6667, 0.4637], ["N", 0.8333, 1.0, 0.4637], ["N", 0.6667, 0.1667, 0.4637], ["N", 0.8333, 0.5, 0.4637], ["N", 0.0, 0.8333, 0.4637], ["N", 1.0, 0.3333, 0.4637], ["Ga", 0.1667, 0.6667, 0.4229], ["Ga", 0.3333, 1.0, 0.4229], ["Ga", 0.1667, 0.1667, 0.4229], ["Ga", 0.3333, 0.5, 0.4229], ["Ga", 0.5, 0.8333, 0.4229], ["Ga", 0.5, 0.3333, 0.4229], ["Ga", 0.6667, 0.6667, 0.4229], ["Ga", 0.8333, 1.0, 0.4229], ["Ga", 0.6667, 0.1667, 0.4229], ["Ga", 0.8333, 0.5, 0.4229], ["Ga", 0.0, 0.8333, 0.4229], ["Ga", 1.0, 0.3333, 0.4229], ["N", 0.0, 0.5, 0.4096], ["N", 0.1667, 0.8333, 0.4096], ["N", 0.0, 0.0, 0.4096], ["N", 0.1667, 0.3333, 0.4096], ["N", 0.3333, 0.6667, 0.4096], ["N", 0.3333, 0.1667, 0.4096], ["N", 0.5, 0.5, 0.4096], ["N", 0.6667, 0.8333, 0.4096], ["N", 0.5, 0.0, 0.4096], ["N", 0.6667, 0.3333, 0.4096], ["N", 0.8333, 0.6667, 0.4096], ["N", 0.8333, 0.1667, 0.4096], ["Ga", 0.0, 0.5, 0.3687], ["Ga", 0.1667, 0.8333, 0.3687], ["Ga", 0.0, 0.0, 0.3687], ["Ga", 0.1667, 0.3333, 0.3687], ["Ga", 0.3333, 0.6667, 0.3687], ["Ga", 0.3333, 0.1667, 0.3687], ["Ga", 0.5, 0.5, 0.3687], ["Ga", 0.6667, 0.8333, 0.3687], ["Ga", 0.5, 0.0, 0.3687], ["Ga", 0.6667, 0.3333, 0.3687], ["Ga", 0.8333, 0.6667, 0.3687], ["Ga", 0.8333, 0.1667, 0.3687], ["N", 0.1667, 0.6667, 0.3554], ["N", 0.3333, 1.0, 0.3554], ["N", 0.1667, 0.1667, 0.3554], ["N", 0.3333, 0.5, 0.3554], ["N", 0.5, 0.8333, 0.3554], ["N", 0.5, 0.3333, 0.3554], ["N", 0.6667, 0.6667, 0.3554], ["N", 0.8333, 1.0, 0.3554], ["N", 0.6667, 0.1667, 0.3554], ["N", 0.8333, 0.5, 0.3554], ["N", 0.0, 0.8333, 0.3554], ["N", 1.0, 0.3333, 0.3554], ["H", 0.3333, 1.0, 0.3341], ["H", 0.1667, 0.1667, 0.3341], ["H", 0.3333, 0.5, 0.3341], ["H", 0.5, 0.8333, 0.3341], ["H", 0.6667, 0.6667, 0.3341], ["H", 0.6667, 0.1667, 0.3341], ["H", 0.8333, 0.5, 0.3341], ["H", 0.0, 0.8333, 0.3341], ["H", 1.0, 0.3333, 0.3341], ["Ga", 0.9913, 0.5028, 0.9988], ["Ga", 0.1656, 0.836, 0.0054], ["Ga", 0.9914, 0.0009, 0.9932], ["Ga", 0.1644, 0.3317, 0.0066], ["Ga", 0.3383, 0.6692, 0.9969], ["Ga", 0.3328, 0.1708, 0.0009], ["Ga", 0.5015, 0.4998, 0.0042], ["Ga", 0.6659, 0.8364, 0.0022], ["Ga", 0.4998, 0.0016, 0.997], ["Ga", 0.6617, 0.3324, 0.9994], ["Ga", 0.8313, 0.669, 0.0007], ["Ga", 0.8254, 0.1663, 0.0003], ["N", 0.1681, 0.667, 0.0112], ["N", 0.3326, 0.0027, 0.0131], ["N", 0.1592, 0.1619, 0.0129], ["N", 0.3308, 0.5014, 0.0139], ["N", 0.4959, 0.8336, 0.0132], ["N", 0.4978, 0.333, 0.0157], ["N", 0.667, 0.6705, 0.0151], ["N", 0.8333, 0.0027, 0.0136], ["N", 0.6613, 0.1671, 0.014], ["N", 0.8302, 0.5011, 0.0144], ["N", 1.0, 0.8395, 0.0126], ["N", 0.9978, 0.3371, 0.0123], ["Ga", 0.1672, 0.6653, 0.0536], ["Ga", 0.3356, 0.0018, 0.0542], ["Ga", 0.1648, 0.1632, 0.054], ["Ga", 0.3341, 0.5018, 0.0549], ["Ga", 0.4995, 0.8341, 0.0536], ["Ga", 0.5008, 0.3329, 0.0551], ["Ga", 0.6678, 0.668, 0.055], ["Ga", 0.8343, 0.0005, 0.0537], ["Ga", 0.6652, 0.1666, 0.0538], ["Ga", 0.8319, 0.4995, 0.0541], ["Ga", 0.9984, 0.8349, 0.0538], ["Ga", 0.9974, 0.3334, 0.0542], ["N", 0.0, 0.5, 0.0676], ["N", 0.1667, 0.8333, 0.0676], ["N", 0.0, 0.0, 0.0676], ["N", 0.1667, 0.3333, 0.0676], ["N", 0.3333, 0.6667, 0.0676], ["N", 0.3333, 0.1667, 0.0676], ["N", 0.5, 0.5, 0.0676], ["N", 0.6667, 0.8333, 0.0676], ["N", 0.5, 0.0, 0.0676], ["N", 0.6667, 0.3333, 0.0676], ["N", 0.8333, 0.6667, 0.0676], ["N", 0.8333, 0.1667, 0.0676], ["Ga", 0.0, 0.5, 0.1084], ["Ga", 0.1667, 0.8333, 0.1084], ["Ga", 0.0, 0.0, 0.1084], ["Ga", 0.1667, 0.3333, 0.1084], ["Ga", 0.3333, 0.6667, 0.1084], ["Ga", 0.3333, 0.1667, 0.1084], ["Ga", 0.5, 0.5, 0.1084], ["Ga", 0.6667, 0.8333, 0.1084], ["Ga", 0.5, 0.0, 0.1084], ["Ga", 0.6667, 0.3333, 0.1084], ["Ga", 0.8333, 0.6667, 0.1084], ["Ga", 0.8333, 0.1667, 0.1084], ["N", 0.1667, 0.6667, 0.1218], ["N", 0.3333, 1.0, 0.1218], ["N", 0.1667, 0.1667, 0.1218], ["N", 0.3333, 0.5, 0.1218], ["N", 0.5, 0.8333, 0.1218], ["N", 0.5, 0.3333, 0.1218], ["N", 0.6667, 0.6667, 0.1218], ["N", 0.8333, 1.0, 0.1218], ["N", 0.6667, 0.1667, 0.1218], ["N", 0.8333, 0.5, 0.1218], ["N", 0.0, 0.8333, 0.1218], ["N", 1.0, 0.3333, 0.1218], ["Ga", 0.1667, 0.6667, 0.1626], ["Ga", 0.3333, 1.0, 0.1626], ["Ga", 0.1667, 0.1667, 0.1626], ["Ga", 0.3333, 0.5, 0.1626], ["Ga", 0.5, 0.8333, 0.1626], ["Ga", 0.5, 0.3333, 0.1626], ["Ga", 0.6667, 0.6667, 0.1626], ["Ga", 0.8333, 1.0, 0.1626], ["Ga", 0.6667, 0.1667, 0.1626], ["Ga", 0.8333, 0.5, 0.1626], ["Ga", 0.0, 0.8333, 0.1626], ["Ga", 1.0, 0.3333, 0.1626], ["N", 0.0, 0.5, 0.1759], ["N", 0.1667, 0.8333, 0.1759], ["N", 0.0, 0.0, 0.1759], ["N", 0.1667, 0.3333, 0.1759], ["N", 0.3333, 0.6667, 0.1759], ["N", 0.3333, 0.1667, 0.1759], ["N", 0.5, 0.5, 0.1759], ["N", 0.6667, 0.8333, 0.1759], ["N", 0.5, 0.0, 0.1759], ["N", 0.6667, 0.3333, 0.1759], ["N", 0.8333, 0.6667, 0.1759], ["N", 0.8333, 0.1667, 0.1759], ["Ga", 0.0, 0.5, 0.2168], ["Ga", 0.1667, 0.8333, 0.2168], ["Ga", 0.0, 0.0, 0.2168], ["Ga", 0.1667, 0.3333, 0.2168], ["Ga", 0.3333, 0.6667, 0.2168], ["Ga", 0.3333, 0.1667, 0.2168], ["Ga", 0.5, 0.5, 0.2168], ["Ga", 0.6667, 0.8333, 0.2168], ["Ga", 0.5, 0.0, 0.2168], ["Ga", 0.6667, 0.3333, 0.2168], ["Ga", 0.8333, 0.6667, 0.2168], ["Ga", 0.8333, 0.1667, 0.2168], ["N", 0.1667, 0.6667, 0.2301], ["N", 0.3333, 1.0, 0.2301], ["N", 0.1667, 0.1667, 0.2301], ["N", 0.3333, 0.5, 0.2301], ["N", 0.5, 0.8333, 0.2301], ["N", 0.5, 0.3333, 0.2301], ["N", 0.6667, 0.6667, 0.2301], ["N", 0.8333, 1.0, 0.2301], ["N", 0.6667, 0.1667, 0.2301], ["N", 0.8333, 0.5, 0.2301], ["N", 0.0, 0.8333, 0.2301], ["N", 1.0, 0.3333, 0.2301], ["H", 0.3333, 1.0, 0.2514], ["H", 0.1667, 0.1667, 0.2514], ["H", 0.3333, 0.5, 0.2514], ["H", 0.5, 0.8333, 0.2514], ["H", 0.6667, 0.6667, 0.2514], ["H", 0.6667, 0.1667, 0.2514], ["H", 0.8333, 0.5, 0.2514], ["H", 0.0, 0.8333, 0.2514], ["H", 1.0, 0.3333, 0.2514], ["O", 0.6315, 0.4381, 0.7913], ["La", 0.3636, 0.8975, 0.6568], ["La", 0.1221, 0.4938, 0.9275], ["La", 0.1261, 0.6115, 0.8457], ["La", 0.8101, 0.2994, 0.6559], ["O", 0.1908, 0.8797, 0.6236], ["O", 0.3021, 0.7605, 0.8076], ["O", 0.9515, 0.4778, 0.7352], ["La", 0.3992, 0.2483, 0.7888], ["O", 0.6706, 0.5264, 0.6737], ["O", 0.9745, 0.2543, 0.7106], ["Al", 0.367, 0.4024, 0.7373], ["O", 0.5961, 0.5573, 0.865], ["O", 0.231, 0.6947, 0.8955], ["La", 0.4854, 0.2933, 0.6946], ["Al", 0.2411, 0.8642, 0.8931], ["Al", 0.5989, 0.516, 0.9013], ["N", 0.7413, 0.1709, 0.751], ["O", 0.3344, 0.5737, 0.8304], ["La", 0.2112, 0.1479, 0.9221], ["O", 0.0018, 0.6036, 0.803], ["O", 0.5133, 0.511, 0.9661], ["O", 0.423, 0.988, 0.8981], ["O", 0.8395, 0.6668, 0.9634], ["N", 0.5346, 0.8745, 0.8536], ["Al", 0.663, 0.5101, 0.6374], ["O", 0.7173, 0.0549, 0.6759], ["O", 0.1329, 0.894, 0.9148], ["O", 0.0824, 0.3552, 0.8525], ["O", 0.7436, 0.3327, 0.6998], ["N", 0.5985, 0.8015, 0.8006], ["La", 0.0893, 0.99, 0.8395], ["O", 0.9961, 0.8362, 0.7043], ["Al", 0.2947, 0.879, 0.7841], ["O", 0.3446, 0.2133, 0.9644], ["N", 0.3078, 0.6207, 0.6289], ["O", 0.3302, 0.4099, 0.6732], ["O", 0.1388, 0.8952, 0.7855], ["La", 0.4919, 0.0804, 0.8493], ["La", 0.1864, 0.6309, 0.7126], ["Al", 0.495, 0.3569, 0.9492], ["O", 0.3827, 0.4636, 0.7723], ["La", 0.5364, 0.9565, 0.7269], ["Al", 0.8175, 0.4229, 0.8907], ["Al", 0.3322, 0.468, 0.639], ["N", 0.8036, 0.6759, 0.6237], ["N", 0.2955, 0.8143, 0.7477], ["O", 0.5834, 0.6623, 0.9163], ["La", 0.7169, 0.0564, 0.7956], ["O", 0.3605, 0.6438, 0.959], ["N", 0.7748, 0.5368, 0.9121], ["La", 0.9407, 0.1698, 0.8834], ["La", 0.6377, 0.6594, 0.7691], ["O", 0.9977, 0.0078, 0.6233], ["O", 0.2123, 0.8809, 0.8572], ["Al", 0.1359, 0.5706, 0.6458], ["N", 0.6552, 0.3423, 0.6284], ["N", 0.9639, 0.9986, 0.9545], ["O", 0.732, 0.004, 0.9151], ["O", 0.4965, 0.4998, 0.6239], ["Al", 0.8509, 0.2952, 0.7237], ["La", 0.2313, 0.5379, 0.7817], ["Al", 0.8096, 0.5075, 0.9486], ["La", 0.7237, 0.801, 0.8445], ["N", 0.6598, 0.8264, 0.7294], ["O", 0.8845, 0.777, 0.8169], ["O", 0.6653, 0.2714, 0.8781], ["O", 0.9899, 0.4952, 0.6238], ["O", 0.8904, 0.1738, 0.6239], ["N", 0.5546, 0.4989, 0.7254], ["La", 0.5492, 0.658, 0.6932], ["La", 0.1999, 0.9714, 0.7301], ["O", 0.0952, 0.4386, 0.6704], ["O", 0.78, 0.837, 0.6724], ["O", 0.0719, 0.1647, 0.6726], ["O", 0.2495, 0.4537, 0.7219], ["O", 0.8985, 0.9135, 0.8768], ["La", 0.3271, 0.3752, 0.8577], ["La", 0.8185, 0.5891, 0.7156], ["O", 0.6595, 0.8283, 0.9632], ["O", 0.4101, 0.774, 0.6911], ["O", 0.8666, 0.6755, 0.7609], ["O", 0.9039, 0.0857, 0.829], ["Al", 0.798, 0.0001, 0.9487], ["N", 0.3161, 0.216, 0.7343], ["La", 0.6251, 0.1584, 0.9288], ["O", 0.4459, 0.2672, 0.8375], ["Al", 0.5274, 0.6605, 0.9506], ["O", 0.1222, 0.3014, 0.917], ["O", 0.9078, 0.5224, 0.8618], ["O", 0.1928, 0.3161, 0.6213], ["Al", 0.9743, 0.7393, 0.7907], ["O", 0.5404, 0.9829, 0.623], ["Al", 0.1437, 0.3342, 0.6913], ["La", 0.7171, 0.9325, 0.6402], ["La", 0.9851, 0.8147, 0.6532], ["O", 0.9009, 0.3495, 0.9091], ["O", 0.3832, 0.0381, 0.6952], ["Al", 0.0472, 0.1738, 0.6375], ["O", 0.192, 0.2285, 0.8159], ["N", 0.4471, 0.3516, 0.9127], ["O", 0.4829, 0.9959, 0.9601], ["O", 0.9684, 0.5083, 0.9609], ["Al", 0.047, 0.2548, 0.8211], ["La", 0.4969, 0.8202, 0.8986], ["La", 0.8982, 0.8019, 0.9194], ["O", 0.7973, 0.1447, 0.9633], ["Al", 0.4486, 0.7577, 0.8232], ["O", 0.129, 0.6968, 0.6685], ["La", 0.6917, 0.4401, 0.8376], ["La", 0.8295, 0.3986, 0.7802], ["N", 0.6524, 0.3488, 0.9609], ["La", 0.8699, 0.0014, 0.7089], ["O", 0.0234, 0.349, 0.7943], ["O", 0.1606, 0.1543, 0.8745], ["O", 0.7035, 0.2356, 0.818], ["O", 0.4273, 0.0453, 0.795]]}, "definitions": "The barrier for holes is the channel's valence edge less the insulator's, and that for electrons is the insulator's conduction edge less the channel's. By our own rule, the glass's valence edge passes over one filled level for every 20 anions, which in oxides usually puts it 0.2 to 0.7 eV under the highest, and with nitrogen can put it further. Its conduction edge passes over up to as many empty levels that are spread over fewer than ten atoms.", "run_times": ["r²SCAN and HSE06 on the channel's crystal (4 atoms): 11 s on 16 vCPUs (Intel Xeon).", "melt, quench and vibrations of the glass with PET-MAD, 6 runs (104 atoms): 927 to 2,038 s each on 4 vCPUs (AMD EPYC, Intel Xeon).", "r²SCAN relaxation of the glass in the DFT code, 6 runs (104 atoms): 175 to 790 s each on 16 vCPUs (AMD EPYC, Intel Xeon).", "levels of the glass in the DFT code, once with HSE06 and twice with dielectric-dependent PBE0, 6 runs (104 atoms): 253 to 510 s each on 16 vCPUs (AMD EPYC, Intel Xeon).", "melt and quench of the insulator on the channel with PET-MAD, 10 runs (285 atoms): 691 to 1,553 s each on 16 vCPUs (AMD EPYC, Intel Xeon).", "r²SCAN relaxation of the stack in the DFT code, 10 runs (375 atoms): 500 to 1,918 s each on 16 vCPUs (AMD EPYC, Intel Xeon)."]}